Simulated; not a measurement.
{"formula": "CaMgZn4", "space_group": "F-43m", "property": "Bader charges", "method": {"name": "r²SCAN, with Bader's analysis of the density", "program": "our DFT code", "known_error": "In our tests on over 100 crystals, our DFT code's and VASP's mean charges of an element differed by 0.01 e in the median, and by about 0.3 e at most, in perchlorates, where our DFT code's match a calculation with all the electrons."}, "notes": ["A Bader charge is not an oxidation state: in a salt it's usually smaller, and in an alloy it also counts how the atoms share the space.", "Our own script averages the atoms' charges, and gives any maximum of the density on a bond between two like atoms of a non-metal or metalloid to those atoms.", "Electrons between the atoms, as in an electride, count as an atom's unless the density has a maximum there."], "values": {"mean_charges_e": {"Ca": 1.29, "Mg": 1.48, "Zn": -0.69}, "mean_basin_volumes_Å3": {"Ca": 13.7, "Mg": 7.7, "Zn": 21.5}}, "structure": {"cell": {"a": 7.542}, "sites": [["Ca", "4a", 0, 0, 0], ["Mg", "4c", 0.25, 0.25, 0.25], ["Zn", "16e", 0.6253, 0.6253, 0.6253]], "relaxed_in": "r²SCAN", "starting_structure": "a calculated one from the Alexandria database"}, "ground_state": {"method": "r²SCAN", "program": "our DFT code", "energy_above_hull_meV_per_atom": 44, "magnetic_order": "none"}, "run_times": {"this_property": ["Our DFT code, r²SCAN single point with Bader charges (6 atoms, 1,024 k-points): 13 s on 4 vCPUs (AMD EPYC)."]}}